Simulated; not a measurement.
{"formula": "LiCoO2", "space_group": "R-3m", "property": "the phonon spectrum, its stability, and the vibrational entropy and zero-point energy", "method": {"name": "harmonic phonons, starting from the crystal as relaxed in r²SCAN+U (U = 2.3 eV on Co)", "program": "dft", "settings": {"functional": "PBEsol"}, "run_in": "PBEsol", "as_run": ["The crystal was first relaxed again in that method, from 7.96 to 7.90 Å³ per atom.", "The LO–TO splitting is from Born charges and ε∞ found by perturbation theory with PBEsol."], "by_quantity": ["standard entropy: PBEsol, harmonic, at 298 K, on the crystal relaxed again in that", "heat capacity: PBEsol, harmonic, at constant volume, at 298 K, on the crystal relaxed again in that", "highest phonon at Γ without LO–TO splitting: PBEsol, harmonic, on the crystal relaxed again in that"], "in_general": "Force constants come from frozen waves, after relaxing the crystal again if the functional is another, and the LO–TO splitting from Born charges. Anharmonicity is left out, so a structure that heat keeps stable can have imaginary modes. Soft modes depend strongly on the cell, and therefore on the functional. Nine in ten simple crystals' entropies lie within 6% of measured ones (76 tests; CRC Handbook; Robie and Hemingway, 1995). The DFT code gives the forces and Born charges. Our own scripts find the force constants and frequencies at the calculated wavevectors. phonopy interpolates between them, and the scripts sum over its modes."}, "notes": ["Dispersion: every mode's frequency in cm⁻¹ along three lines from Γ, in the reciprocal axes of the conventional cell, up to the wave that doubles the primitive cell. A point with * is interpolated. At ζ = 0 the modes have the field of a long wave along that line."], "values": {"has_no_imaginary_phonon_by_PBEsol": true, "lowest_optical_phonon_at_Γ_(negative_if_imaginary)_by_PBEsol_in_cm⁻¹": 240, "highest_phonon_at_Γ_without_the_LO_shift_by_PBEsol_in_cm⁻¹": 585, "lowest_phonon_among_the_waves_that_double_the_cell_(negative_if_imaginary)_by_PBEsol_in_cm⁻¹": 84, "most_imaginary_phonon_(negative_or_0_if_there_is_none)_by_PBEsol_in_cm⁻¹": 0, "top_of_the_phonon_spectrum_by_PBEsol_in_cm⁻¹": 624, "mean_phonon_frequency_by_PBEsol_in_cm⁻¹": 410, "ratio_of_the_lowest_phonon_gap's_upper_edge_to_its_lower_(1_if_there_is_no_gap)_by_PBEsol": 1, "zero-point_energy_by_PBEsol_in_meV_per_atom": 76.3, "vibrational_entropy_at_298_K_by_PBEsol_in_J/(K·mol_of_atoms)": 13.5, "harmonic_heat_capacity_at_298_K_by_PBEsol_in_J/(K·mol_of_atoms)": 18.0}, "structure": {"cell": {"a": 2.807, "c": 14.002}, "sites": [["Li", "3a", 0, 0, 0], ["Co", "3b", 0, 0, 0.5], ["O", "6c", 0, 0, 0.2398]], "relaxed_in": "r²SCAN+U (U = 2.3 eV on Co)", "starting_structure": "a measured one from the Crystallography Open Database"}, "notes_on_the_results": {"notes": ["Harmonic phonons with PBEsol, by frozen waves at 8 distinct wavevectors, interpolated by phonopy from a superlattice that is at least 11 Å across. The crystal was first relaxed again in that method, from 7.96 to 7.90 Å³ per atom. The calculation is without spin, as the crystal had no moments in r²SCAN+U. The LO–TO splitting is from Born charges and ε∞ found by perturbation theory with PBEsol.", "Structure in PBEsol: {\"group\": \"R-3m\", \"cell\": {\"a\": 2.816, \"c\": 13.799}, \"sites\": [[\"Li\", \"3a\", 0, 0, 0], [\"Co\", \"3b\", 0, 0, 0.5], [\"O\", \"6c\", 0, 0, 0.239]]} Neighbours: Li has 6 O at 2.08 Å [LiO₆ octahedron, angles 85 to 95°]. Co has 6 O at 1.91 Å [CoO₆ octahedron, angles 85 to 95°]. O has 3 Co at 1.91 Å and 3 Li at 2.08 Å. The shortest Li–Li distance is 2.82 Å, Co–Co 2.82 Å and Li–Co 2.82 Å.", "Stability: no mode is imaginary at the wavevectors that were calculated, and the interpolation finds none between them, though it can miss a weak instability to a uniform strain.", "At Γ the optical modes are at 240 (×2), 385, 467 (×2), 530, 539 (×2) and 585 cm⁻¹. That is without the field of a longitudinal wave, with which the highest is 624 cm⁻¹. The whole spectrum's top is 624 cm⁻¹.", "On the zone's boundary, where a wave doubles the cell, the lowest mode at each point is 84 cm⁻¹ at q = (0, 0, 3/2), 253 cm⁻¹ at q = (0, 1/2, 1) and 273 cm⁻¹ at q = (1/2, 0, 1/2). The softest has 67% of its kinetic energy on Co and 33% on O, and moves the atoms mostly perpendicular to c. Here q is in the reciprocal axes of the conventional cell.", "The spectrum has no gap wider than 6 cm⁻¹.", "The mean frequency is 410 cm⁻¹. By element it is 339 for Li, 342 for Co and 480 for O. At 298 K the root-mean-square displacement along one axis, averaged over all directions, is 0.111 Å for Li, 0.052 Å for Co and 0.066 Å for O.", "The zero-point energy is 76.3 meV per atom, and the vibrational free energy, with it, is 61 meV per atom at 298 K, −6 at 600 K and −150 at 1000 K. At 298 K the entropy is 13.5 and the heat capacity at constant volume 18.0 J/(K·mol of atoms), which is 72% of 3R. These leave out anharmonicity and thermal expansion.", "Along (ζ, 0, 0), ζ = 0: 0 (×3), 240, 276, 385, 467 (×2), 530, 539, 585, 624; ζ = 3/8*: 232, 248, 273, 359, 377, 396, 465, 483, 518, 527, 541, 588; ζ = 3/4: 161, 186, 256, 267, 339, 383, 482, 485, 510, 531, 563, 593; ζ = 9/8*: 109, 128, 161, 233, 275, 420, 473, 474, 525, 536, 588, 616; ζ = 3/2: 253, 274, 296, 339, 393, 436, 448, 456, 512, 538, 552, 573.", "Along (ζ, ζ, 0), ζ = 0: as above; ζ = 1/6*: 162, 212, 278, 304, 348, 365, 475, 506, 507, 533, 557, 602; ζ = 1/4: 241, 303, 331, 351, 369, 400, 461, 481, 520, 534, 534, 574; ζ = 1/3*: 262, 340, 355, 359, 389, 390, 467, 476, 486, 535, 550, 571; ζ = 1/2: 253, 274, 296, 339, 393, 436, 448, 456, 512, 538, 552, 573.", "Along (0, 0, ζ), ζ = 0: 0 (×3), 240 (×2), 467 (×2), 507, 539 (×2), 585, 620; ζ = 3/8*: 31 (×2), 59, 238 (×2), 467 (×2), 499, 539 (×2), 590, 620; ζ = 3/4*: 58 (×2), 112, 233 (×2), 466 (×2), 484, 541 (×2), 597, 621; ζ = 9/8*: 77 (×2), 149, 228 (×2), 465 (×2), 470, 542 (×2), 600, 623; ζ = 3/2: 84 (×2), 162, 226 (×2), 464, 464 (×2), 542 (×2), 601, 624."]}, "run_times": {"this_calculation": ["PBEsol single point, 21 runs: from 1 s (4 atoms, 256 k-points) to 63 s (8 atoms, 1,024 k-points) on 4 vCPUs (Intel Xeon), summing to 7.8 min.", "PBEsol single point, 15 runs (16 atoms, 512 k-points): 13 to 62 s each on 16 vCPUs, summing to 5.2 min.", "PBEsol relaxation (4 atoms, 500 k-points, 5 steps): 4 s on 4 vCPUs (Intel Xeon).", "PBEsol single point with band energies, 3 runs (4 atoms, 864 k-points): from 1 s (bands at 15 k-points) to 8 s (bands at 398 k-points) on 4 vCPUs (Intel Xeon), summing to 13 s.", "PBEsol DFPT permittivity and Born charges with their ground state (4 atoms, 864 k-points, 864-point k-mesh for the field's response in a reduced basis): 35 s on 4 vCPUs (Intel Xeon).", "phonopy, phonon spectrum and thermal properties from given force constants (4 atoms): 2 s on 4 vCPUs (AMD EPYC).", "phonopy, phonon dispersion from given force constants (4 atoms): 1 s on 4 vCPUs (AMD EPYC).", "Together these used 2.0 vCPU-hours."]}}